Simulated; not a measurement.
{"formula": "CrMn2B4", "space_group": "Immm", "property": "magnetic moments under pressure", "method": {"name": "r²SCAN, from cells of slightly less and more volume with the shape and atoms relaxed, at 0 K", "program": "dft", "known_error": "In our tests of r²SCAN on three strongly magnetic metals, the net moment's fall with pressure was within 12% of the measured one in two of them, but three times too small in YFe₂, and in 29 crystals whose d ln m/d ln V was 1 or more, another meta-GGA found no magnetic order in half, and typically differed by a factor of two in the rest."}, "notes": ["r²SCAN can give V, Cr or Mn moments that are too large, or that the real metal lacks, and may then make it far too soft. In one test, on ten metals in which a third or more of the atoms were of those elements and had at least 1 μB, three bulk moduli were 24 to 43% below the measured ones, and the rest within 18%.", "The remaining notes are on the crystal's structure and ground state.", "r²SCAN puts the magnetic metals Cr, Fe and Co too low in energy beside many of their compounds, so one that has been made can seem unstable, most of all where that element is among its competing phases.", "r²SCAN can give a metal moments that are too large, or that the real one lacks, and can choose the wrong order."], "caution": "Some of these results are doubtful; see the notes after them.", "values": {"log_moment_slope_with_log_volume": 2.72, "hydrostatic_bulk_modulus_GPa": 209}, "structure": {"cell": {"a": 2.939, "b": 3.044, "c": 12.681}, "sites": [["Cr", "2a", 0, 0, 0], ["Mn", "4j", 0.5, 0, 0.186], ["B", "4i", 0, 0, 0.4331], ["B", "4j", 0.5, 0, 0.3593]], "relaxed_in": "r²SCAN", "starting_structure": "a calculated one, made by putting other elements into a structure from the Materials Project or the Crystallography Open Database and relaxing it with the learned potential PET-OMat"}, "ground_state": {"method": "r²SCAN", "program": "dft", "energy_above_hull_meV_per_atom": 2, "magnetic_order": "ferrimagnetic"}, "notes_on_the_results": {"notes": ["With 2% less and more volume (steps of 0.02 in ln V), and the shape and atoms relaxed, in the same magnetic order, the pressure changes by +4.59 and −3.77 GPa, which is a bulk modulus of 209 GPa. Each 1% of volume changes a by 0.36%, b by 0.37% and c by 0.27%.", "The integral of the spin density's size, which is 0.96 μB per atom, changes by −4.66% when squeezed and by +6.22% when stretched, so d ln m/d ln V is 2.72. The net moment changes by +0.001 and −0.114 μB per formula unit.", "Its elastic constants didn't settle whether the structure is mechanically stable, and these results are for it with its symmetry kept."]}, "run_times": {"this_property": ["r²SCAN relaxation in a fixed cell, 8 runs (7 atoms, 1,600 k-points, spin-polarised): from 10 s (1 step) to 21 s (3 steps) on 16 vCPUs (AMD EPYC), summing to 2.2 min."]}}